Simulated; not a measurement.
{"formula": "SrNiAl4Si2", "space_group": "P4/mmm", "property": "Bader charges", "method": {"name": "r²SCAN, with Bader's analysis of the density", "program": "our DFT code", "known_error": "In our tests on over 100 crystals, our DFT code's and VASP's mean charges of an element differed by 0.01 e in the median, and by about 0.3 e at most, in perchlorates, where our DFT code's match a calculation with all the electrons."}, "notes": ["A Bader charge is not an oxidation state: in a salt it's usually smaller, and in an alloy it also counts how the atoms share the space.", "Our own script averages the atoms' charges, and gives any maximum of the density on a bond between two like atoms of a non-metal or metalloid to those atoms.", "Electrons between the atoms, as in an electride, count as an atom's unless the density has a maximum there."], "structure": {"cell": {"a": 4.17, "c": 8.121}, "sites": [["Sr", "1a", 0, 0, 0], ["Ni", "1b", 0, 0, 0.5], ["Al", "4i", 0, 0.5, 0.3387], ["Si", "2h", 0.5, 0.5, 0.1474]], "relaxed_in": "r²SCAN", "starting_structure": "a calculated one, made by putting other elements into a structure from the Materials Project or the Crystallography Open Database and relaxing it with the learned potential PET-OMat"}, "values": {"mean_charges_e": {"Sr": 1.32, "Ni": -3.77, "Al": 1.63, "Si": -2.03}, "mean_basin_volumes_Å3": {"Sr": 17.6, "Ni": 30.8, "Al": 8.8, "Si": 28.9}}, "ground_state": {"method": "r²SCAN", "program": "our DFT code", "energy_above_hull_meV_per_atom": 6, "magnetic_order": "none"}, "run_times": {"this_property": ["Our DFT code, r²SCAN single point with Bader charges (8 atoms, 576 k-points): 22 s on 4 vCPUs (AMD EPYC)."]}}